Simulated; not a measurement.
{"formula": "BaTeS3", "space_group": "Pna2_1", "property": "electronic permittivity and Born charges", "method": {"name": "HSE06 perturbation theory, with the ions held, on the structure from r²SCAN+rVV10", "program": "dft", "known_error": "In our tests of HSE06 on 19 crystals without moments, the electronic permittivity was typically 2% from the measured one, and at worst 35% too low."}, "notes": ["The indices and the reflectance, at normal incidence, hold well below the gap and above the vibrations, and the polarisability is by Clausius and Mossotti's relation. A single permittivity is a mean over directions, and the single index and the reflectance follow from the mean electronic permittivity. The principal indices are listed lowest first, and the birefringence is their spread.", "Tensors have x along a and y in the plane of a and b, and a Born tensor is that of the atom at its site's listed position, with a row for each direction of the field. An element's sites are numbered in the structure's order.", "The structure's stability wasn't tested in HSE06.", "The values leave out spin–orbit coupling.", "The remaining notes are on the crystal's structure and ground state.", "The gap in r²SCAN+rVV10 is typically 20 to 30% too narrow, by our tests.", "With spin–orbit coupling a gap in r²SCAN+rVV10 is usually too narrow, so it needn't be nearer the real one than the gap without."], "caution": "Some of these results are doubtful; see the notes after them.", "structure": {"cell": {"a": 7.886, "b": 6.919, "c": 10.451}, "sites": [["Ba", "4a", 0.1011, 0.041, 0], ["Te", "4a", 0.0539, 0.5334, 0.2191], ["S", "4a", 0.0012, 0.4054, 0.5002], ["S", "4a", 0.181, 0.8244, 0.2909], ["S", "4a", 0.2003, 0.8348, 0.7032]], "relaxed_in": "r²SCAN+rVV10", "starting_structure": "a calculated one from the Alexandria database"}, "values": {"electronic_permittivity": 6.13, "refractive_index": 2.48, "principal_refractive_indices": [2.44, 2.442, 2.545], "birefringence": 0.105, "reflectance_below_the_gap": 0.18, "electronic_polarisability_Å3_per_formula_unit": 21.5, "electronic_permittivity_tensor": [[5.96, 0, 0], [0, 5.95, 0], [0, 0, 6.48]], "born_charges_e": [{"site": "Ba", "mean": 2.68, "tensor": [[2.63, -0.3, -0.52], [-0.06, 2.67, -0.35], [0.11, -0.35, 2.74]]}, {"site": "Te", "mean": 3.18, "tensor": [[3.44, -0.21, 0.15], [-1.05, 2.94, 0.55], [0.35, -0.23, 3.15]]}, {"site": "S1", "mean": -1.95, "tensor": [[-1.44, -0.11, 0.55], [-0.01, -1.5, -0.18], [0.51, -0.62, -2.9]]}, {"site": "S2", "mean": -1.94, "tensor": [[-1.91, -0.48, -0.01], [-0.67, -2.22, -0.28], [-0.18, -0.36, -1.69]]}, {"site": "S3", "mean": -1.97, "tensor": [[-2.72, -0.62, -0.5], [-1.28, -1.9, -0.64], [0.09, -0.18, -1.29]]}]}, "ground_state": {"method": "r²SCAN+rVV10", "program": "dft", "energy_above_hull_meV_per_atom": 12, "magnetic_order": "none"}, "notes_on_the_results": {"notes": ["Those differ slightly, which adds to the error of any difference between the runs, and can by itself fail a check.", "The field's first k-mesh was too coarse, so HSE06's response is from a finer one.", "The remaining notes are on the crystal's structure and ground state.", "The crystal lies 12 meV per atom above another structure of this formula, one from the Materials Project in space group Pnma."]}, "run_times": {"this_property": ["HSE06 single point (20 atoms, 8 k-points): 32 s on 16 vCPUs (Intel Xeon).", "HSE06 DFPT permittivity and Born charges with their ground state (20 atoms, 8 k-points): 13 min on 32 vCPUs (Intel Xeon).", "r²SCAN DFPT permittivity and Born charges with their ground state (20 atoms, 8 k-points): 1.8 min on 16 vCPUs (Intel Xeon).", "r²SCAN DFPT permittivity and Born charges with their ground state (20 atoms, 24 k-points, 120-point k-mesh for the density and further k-points of its own for the field's response): 3.6 min on 16 vCPUs (Intel Xeon).", "HSE06 DFPT permittivity and Born charges with their ground state (20 atoms, 36 k-points, further k-points of its own for the field's response): 14 min on 32 vCPUs (Intel Xeon).", "Together these used 16 vCPU-hours."]}}